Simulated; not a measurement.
{"subject": "A step of wet etching: the Si–C bond of SiF₃–CH₃, attacked in water by water, with no further water molecules", "context": "The cluster is a free molecule that stands for one site of a low-k organosilicate, with no lattice to hold it. The etchant is met in rinses and every aqueous bath. Clusters and etchants are crossed systematically, so this needn't be a workable etch, and one step's rate isn't a film's etch rate.", "cluster_smiles": "F[Si:1](F)(F)[CH3:2]", "etchant_smiles": "[OH2:3]", "numbered_atoms": "1 is the centre, 2 leaves it, and 3 or an atom like it attacks. Protons on N, O, S and halogens are free to move, so the names are of the starting forms.", "total_charge": 0, "method": {"search": "A learned potential (OrbMol-v2), with a correction for the solvent that we fitted to DFT, searched at random for the complexes, intermediates and saddles, with protons passing directly or by way of the other molecules. It kept only paths on which the named etchant breaks the named bond, though a water may bind the centre too, and which leave the cluster's other bonds whole. So an attack by another of the molecules, on another bond or on a capping group may be faster. Most of that search ran on a quicker network that we taught to copy the potential, which then refined the lowest. All structures are closed shells, so no path by way of radicals, or of the solid's own electrons and holes, was searched.", "structures_and_vibrations": "B3LYP-D4 in PySCF, in a C-PCM continuum of water with SMD's radii (but at least 2 Å for metals), then converged the lowest candidates, followed each saddle downhill to both its ends by relaxations in short steps, and gave the vibrations, by differences of its forces. Its basis is def2-SVP on H to F, and def2-TZVP on heavier atoms without the main groups' f functions, with diffuse functions on N, chalcogens and halogens. Every structure, vibration and energy here is from DFT or beyond. ", "energies": "Final energies are single points by PySCF, in the def2-TZVPD basis with density fitting, in SMD's continuum of water at 25 °C, with SMD18's radii for Br and I and at least 2 Å for each metal. Elements past Kr have def2's scalar-relativistic core potentials, and there is no other relativity, no spin–orbit coupling and no counterpoise correction. The second continuum is C-PCM, with 1.2 times the van der Waals radii (1.32 Å for H, and at least 2.4 Å for metals) and no surface tensions. The values in a vacuum are on the same structures. There most ions with two or more negative charges don't bind their last electrons, which only the basis holds in. CCSD(T) is a composite estimate of its basis limit in a vacuum, with ωB97M-V's solvation energy added: Hartree–Fock in quadruple zeta, MP2's correlation extrapolated from triple and quadruple zeta (both by PySCF), and Psi4's DLPNO-CCSD(T) less its local MP2 in triple zeta, with its normal cut-offs, but for a tight one on pairs and looser ones on triples. The bases are jun-cc-pV(n+d)Z for H, B to F and Al to Cl, cc-pwCVnZ for the d block, and aug-cc-pwCVnZ less its highest diffuse shell for the heavier p block, with core potentials from Cu on. The d block's outer cores and the heavier p block's d shells are correlated, and other cores are frozen. On 14 small reactions of ours, the local approximation was 0.014 eV (0.6% of their mean size) from canonical CCSD(T) on average, and at most 0.04 eV (3%), and bound every complex a little too weakly.", "charges_and_bond_orders": "Charges, Wiberg's bond orders (both in intrinsic atomic orbitals) and frontier levels are ωB97M-V's in SMD. Atoms are numbered by their lines in that point's own structure, and angles are in degrees.", "free_energies": "A free energy adds to each method's energy the zero-point and thermal terms of a rigid rotor and harmonic oscillator, with Grimme's free-rotor entropy for soft modes, at 1 mol/L. Each state is the lowest arrangement that was found for it, with no symmetry number or entropy of conformers, so values are for one bond. Changes of conformer and of hydrogen bonds, the moves of protons away from an intermediate's centre or within the reactants' and products' complexes, and a metal's uptake of water are all taken to be fast.", "barriers_and_rates": "The barrier is the largest rise in free energy along the path, from the separate reactants, their complex, or any intermediate that is reached before that rise's top. B3LYP-D4, with estimated thermal terms, judges which minima off the path are so reached. But where such a minimum seemed deep enough to raise the barrier, and its way in lay within about 30 kJ/mol of that top, ωB97M-V at 25 °C settles it for all methods. Every method's barrier is along the path that is lowest by ωB97M-V, which needn't be its own lowest. Rates are Eyring's, with no tunnelling or recrossing. The continuum is that of pure water at 25 °C at every temperature, which is a rough stand-in for a hot or concentrated bath, and its own entropy is counted in the energy. Bringing molecules together costs a gas's entropy here, so a barrier from the separate reactants probably grows too fast with temperature, by roughly 15 kJ/mol in 100 K, and these rates give no reliable activation energy."}, "known_errors": "These calculations missed their check against measurements, in every method. On 31 measured rates of molecules in water, ωB97M-V's barriers are 13 kJ/mol (17%) off on average, which is over a hundredfold in rate. It orders 49 of 53 clearly different pairs of molecules' rates rightly, but its differences are about as far off as the measured ones are large. Against 19 etch rates of Si, Ge and their compounds, each taken as one site's barrier, it's 27 kJ/mol (30%) off, and orders only 16 of 21 clear pairs rightly, so it doesn't predict selectivities. Its 22 activation energies are 30 kJ/mol (51%) too low on average. No molecule tested an oxidation, fluoride's attack on Si, or any bond of Si or Ge but Si–O, and nothing tested HfO₂, ZrO₂, a low-k film or any III–V compound but AlN. In our own tests, three new searches in place of the one, with an earlier and less thorough way of following them up, moved 102 barriers by 4 kJ/mol (6%) on average, 13 of them by over 10, and by at most 26. Converging and vibrating the structures again in a triple-zeta basis on every atom moved 21 smaller cases' barriers by 1.2 kJ/mol (1.4%) on average, and by at most 4. The forces leave out the grid's response. Adding it, on a finer grid, moved 34 structures' free energies by 0.3 kJ/mol on average (0.4% of a typical barrier), and by at most 3.", "separate_reactants": {"about": "The zero of every level is the cluster alone at 1 mol/L, and the etchant together with its waters at 55.3 mol/L, each in the continuum.", "cluster": {"centre": "Si2", "centre's_charge": 2.04, "centre's_neighbours": [{"atoms": "Si2–C1", "group": "CH₃, which leaves", "length_ang": 1.815, "bond_order": 0.85, "charge": -0.97}, {"atoms": "Si2–F3", "group": "F", "length_ang": 1.599, "bond_order": 0.65, "charge": -0.57, "hydrogen_bonds_accepted": 0, "angle_from_the_leaving_atom": 113}, {"atoms": "Si2–F4", "group": "F", "length_ang": 1.599, "bond_order": 0.65, "charge": -0.57, "hydrogen_bonds_accepted": 0, "angle_from_the_leaving_atom": 113}, {"atoms": "Si2–F5", "group": "F", "length_ang": 1.599, "bond_order": 0.65, "charge": -0.57, "hydrogen_bonds_accepted": 0, "angle_from_the_leaving_atom": 113}], "highest_filled_eV": -12.514, "lowest_empty_eV": 0.85}, "etchant_with_its_waters": {"molecules": "H₂O", "highest_filled_eV": -11.678}}, "mechanism": "direct: no adduct of the new group was found to lie on the path", "lowest_path_found": [{"point": "the reactants' complex", "molecules": "SiCH₃F₃ + H₂O", "free_energy_at_25_C_kJ_per_mol": {"ωB97M-V": 12.5, "PBE0-D3(BJ)": 13.1, "r²SCAN-D4": 11.6, "LC-ωPBE-D3(BJ)": 14.1, "CCSD(T)": 13.6, "ωB97M-V in C-PCM": 12.5}, "energy_without_thermal_terms_by_ωB97M-V_kJ_per_mol": -6.1, "centre": "Si2", "centre's_charge": 2.03, "centre's_neighbours": [{"atoms": "Si2–C5", "group": "CH₃, which leaves", "length_ang": 1.816, "bond_order": 0.85, "charge": -0.96}, {"atoms": "Si2–F1", "group": "F", "length_ang": 1.603, "bond_order": 0.65, "charge": -0.58, "hydrogen_bonds_accepted": 0, "angle_from_the_leaving_atom": 112}, {"atoms": "Si2–F3", "group": "F", "length_ang": 1.599, "bond_order": 0.65, "charge": -0.57, "hydrogen_bonds_accepted": 0, "angle_from_the_leaving_atom": 115}, {"atoms": "Si2–F4", "group": "F", "length_ang": 1.599, "bond_order": 0.65, "charge": -0.57, "hydrogen_bonds_accepted": 0, "angle_from_the_leaving_atom": 114}]}, {"point": "saddle 1", "what": "Between the two ends of its descents, Si2–O6 forms, Si2–C5 breaks and H11 moves from O6 to C5.", "unstable_mode_per_cm": "1530i", "that_mode_mostly_changes": ["C5–H11", "O6–H11"], "free_energy_at_25_C_kJ_per_mol": {"ωB97M-V": 194.2, "PBE0-D3(BJ)": 187.2, "r²SCAN-D4": 179.0, "LC-ωPBE-D3(BJ)": 192.5, "CCSD(T)": 207.1, "ωB97M-V in C-PCM": 195.4}, "energy_without_thermal_terms_by_ωB97M-V_kJ_per_mol": 172.3, "centre": "Si2", "centre's_charge": 2.03, "centre's_neighbours": [{"atoms": "Si2–C5", "group": "CH₃, which leaves", "length_ang": 2.076, "bond_order": 0.46, "charge": -0.95}, {"atoms": "Si2–F1", "group": "F", "length_ang": 1.623, "bond_order": 0.61, "charge": -0.59, "hydrogen_bonds_accepted": 0, "angle_from_the_leaving_atom": 89}, {"atoms": "Si2–F3", "group": "F", "length_ang": 1.62, "bond_order": 0.61, "charge": -0.59, "hydrogen_bonds_accepted": 0, "angle_from_the_leaving_atom": 93}, {"atoms": "Si2–F4", "group": "F", "length_ang": 1.654, "bond_order": 0.58, "charge": -0.62, "hydrogen_bonds_accepted": 0, "angle_from_the_leaving_atom": 170}, {"atoms": "Si2–O6", "group": "OH₂", "length_ang": 1.722, "bond_order": 0.57, "charge": -0.79, "hydrogen_bonds_accepted": 0, "angle_from_the_leaving_atom": 80}], "other_changing_bonds": [{"atoms": "C5–H11", "length_ang": 1.396, "bond_order": 0.34}, {"atoms": "O6–H11", "length_ang": 1.225, "bond_order": 0.38}]}, {"point": "the products' complex", "molecules": "SiHOF₃ + CH₄", "free_energy_at_25_C_kJ_per_mol": {"ωB97M-V": -59.8, "PBE0-D3(BJ)": -55.1, "r²SCAN-D4": -66.0, "LC-ωPBE-D3(BJ)": -54.6, "CCSD(T)": -62.8, "ωB97M-V in C-PCM": -63.9}, "energy_without_thermal_terms_by_ωB97M-V_kJ_per_mol": -80.9, "centre": "Si2", "centre's_charge": 2.15, "centre's_neighbours": [{"atoms": "Si2–C5", "group": "CH₄, which leaves", "length_ang": 3.652, "bond_order": 0, "charge": -0.68}, {"atoms": "Si2–F1", "group": "F", "length_ang": 1.585, "bond_order": 0.66, "charge": -0.57, "hydrogen_bonds_accepted": 0}, {"atoms": "Si2–F3", "group": "F", "length_ang": 1.583, "bond_order": 0.66, "charge": -0.57, "hydrogen_bonds_accepted": 0}, {"atoms": "Si2–F4", "group": "F", "length_ang": 1.585, "bond_order": 0.66, "charge": -0.57, "hydrogen_bonds_accepted": 0}, {"atoms": "Si2–O6", "group": "OH", "length_ang": 1.594, "bond_order": 0.82, "charge": -0.9, "hydrogen_bonds_accepted": 0}]}], "barrier": {"at_25_C_kJ_per_mol": {"ωB97M-V": 194.2, "PBE0-D3(BJ)": 187.2, "r²SCAN-D4": 179.0, "LC-ωPBE-D3(BJ)": 192.5, "CCSD(T)": 207.1, "ωB97M-V in C-PCM": 195.4}, "range_over_the_methods_kJ_per_mol": 28.1, "that_range_as_percent_of_ωB97M-V's_barrier": 14, "by_ωB97M-V_it_runs": "from the separate reactants to saddle 1", "its_parts_by_ωB97M-V_kJ_per_mol": {"energy_in_a_vacuum": 181.1, "the_continuum": -8.8, "zero_point_energy": -3.9, "thermal_enthalpy": -3.3, "minus_T_times_entropy": 29.1}, "the_same_rise_by_the_structures'_B3LYP-D4_kJ_per_mol": 206.1}, "rates": [{"celsius": 25, "barrier_by_ωB97M-V_kJ_per_mol": 194.2, "log10_of_the_rate_per_second_in_pure_water": {"ωB97M-V": -21.2, "PBE0-D3(BJ)": -20.0, "r²SCAN-D4": -18.6, "LC-ωPBE-D3(BJ)": -20.9, "CCSD(T)": -23.5, "ωB97M-V in C-PCM": -21.4}}, {"celsius": 80, "barrier_by_ωB97M-V_kJ_per_mol": 199.7, "log10_of_the_rate_per_second_in_pure_water": {"ωB97M-V": -16.7, "PBE0-D3(BJ)": -15.6, "r²SCAN-D4": -14.4, "LC-ωPBE-D3(BJ)": -16.4, "CCSD(T)": -18.6, "ωB97M-V in C-PCM": -16.8}}, {"celsius": 160, "barrier_by_ωB97M-V_kJ_per_mol": 207.6, "log10_of_the_rate_per_second_in_pure_water": {"ωB97M-V": -12.1, "PBE0-D3(BJ)": -11.2, "r²SCAN-D4": -10.3, "LC-ωPBE-D3(BJ)": -11.9, "CCSD(T)": -13.6, "ωB97M-V in C-PCM": -12.2}}], "net_reaction": {"about": "That bond's reaction with the neutral reagent, between separate molecules in the continuum with no explicit water, each at 1 mol/L but for water, which is pure. Against eight measured equilibria, ωB97M-V's net reactions are 28 kJ/mol (109%) too favourable for the four in which HF replaces a borate's OH, and 6 (47%) off on average for the rest.", "smiles": "C[Si](F)(F)F + O >> C + O[Si](F)(F)F", "free_energy_at_25_C_kJ_per_mol": {"ωB97M-V": -81.3, "PBE0-D3(BJ)": -76.2, "r²SCAN-D4": -86.6, "LC-ωPBE-D3(BJ)": -76.2, "CCSD(T)": -84.9, "ωB97M-V in C-PCM": -90.8}, "energy_without_thermal_terms_by_ωB97M-V_kJ_per_mol": -70.7}, "other_saddles_or_held_points": {"about": "These are the structures' own B3LYP-D4 energies, with no thermal terms, above the reactants' complex. None is on the paths above.", "list": [{"between": ["the reactants' complex", "an adduct"], "is_a_saddle": true, "energy_kJ_per_mol": 47.4, "changing_bonds_ang": ["Si–O 1.98"]}, {"between": ["an adduct", "a side reaction's product"], "is_a_saddle": true, "energy_kJ_per_mol": 106.1, "changing_bonds_ang": ["Si–F 2.17", "F–H 1.31", "O–H 1.10"]}]}, "starts_in_the_search": 19480, "series": ["Si–CH₃, with OH or F on the centre, in which what changes is the number of F groups on the centre", "SiF₃ bound to an organic group, in which what changes is the group that leaves", "SiF₃ bound to a bridging C, in which what changes is the group that leaves", "SiF₃–CH₃ with each etchant"], "structures_ang": {"the separate cluster": ["C -0.373 -0.771 -0.523", "Si 0.302 0.623 0.422", "F 0.434 0.323 1.987", "F 1.766 1.061 -0.048", "F -0.587 1.948 0.321", "H 0.281 -1.651 -0.417", "H -0.444 -0.506 -1.590", "H -1.378 -1.027 -0.152"], "the reactants' complex": ["F 2.677 0.243 -0.512", "Si 1.122 -0.084 -0.309", "F 0.692 -0.815 -1.664", "F 1.098 -1.206 0.829", "C 0.162 1.406 0.085", "O -1.986 -1.345 0.041", "H 0.257 2.136 -0.734", "H -0.900 1.158 0.224", "H 0.549 1.860 1.010", "H -1.978 -1.084 0.974", "H -1.694 -2.269 0.056"], "saddle 1": ["F -0.001 -1.575 -1.321", "Si 0.168 -0.020 -0.888", "F 1.710 0.475 -0.866", "F -0.120 0.514 -2.427", "C 0.195 -0.606 1.104", "O -0.995 1.067 -0.234", "H 0.014 0.009 2.017", "H 1.263 -0.849 1.186", "H -0.427 -1.504 1.210", "H -1.280 1.948 -0.548", "H -0.527 0.541 0.769"], "the products' complex": ["F 0.770 1.768 0.676", "Si 1.670 0.515 0.312", "F 3.178 0.946 0.517", "F 1.346 -0.599 1.391", "C -1.831 -0.468 -0.025", "O 1.517 0.021 -1.196", "H -2.883 -0.765 -0.151", "H -1.187 -1.351 -0.156", "H -1.685 -0.052 0.982", "H -1.576 0.291 -0.779", "H 0.682 -0.306 -1.570"]}, "run_times": ["search by a learned potential (OrbMol-v2) plus a model of solvation (11 atoms): 965 s on 16 vCPUs (AMD EPYC).", "convergence of saddles, with the descents to their ends, by B3LYP-D4 in C-PCM water, in PySCF, 5 runs (11 atoms): 24 to 139 s each on 4 vCPUs (AMD EPYC, Intel Xeon).", "relaxation of the lowest candidates by B3LYP-D4 in C-PCM water, in PySCF, 6 runs (3 to 11 atoms): 16 to 155 s each on 4 vCPUs (AMD EPYC, Intel Xeon).", "vibrations by B3LYP-D4 in C-PCM water, in PySCF, 7 runs (3 to 11 atoms): 7 to 178 s each on 4 vCPUs (AMD EPYC, Intel Xeon).", "search by a learned potential (OrbMol-v2) plus a model of solvation, 4 runs (3 to 8 atoms): 10 to 93 s each on 4 vCPUs (AMD EPYC).", "def2-TZVPD single points in PySCF, in four functionals in SMD water, and in ωB97M-V also in C-PCM and a vacuum, 7 runs (3 to 11 atoms): 18 to 143 s each on 4 vCPUs (AMD EPYC)."]}